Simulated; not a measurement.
{"formula": "Li2MgSiO4", "space_group": "P2_1/c", "property": "band gap", "method": {"name": "HSE06, without phonons or spin–orbit coupling, but for the values that name the coupling", "program": "dft"}, "values": {"band_gap_eV": 6.67, "gap_type": "direct", "valence_top_at": "Γ", "conduction_bottom_at": "Γ", "least_direct_gap_eV": 6.67, "band_gap_with_spin_orbit_eV": 6.67}, "structure": {"cell": {"a": 4.982, "b": 10.675, "c": 7.974, "beta": 128.15}, "sites": [["Li", "4e", 0.0343, 0.0742, 0.2373], ["Li", "4e", 0.1884, 0.1621, 0.9969], ["Mg", "4e", 0.3089, 0.6652, 0.0005], ["Si", "4e", 0.4357, 0.0866, 0.749], ["O", "4e", 0.1054, 0.0902, 0.7473], ["O", "4e", 0.2455, 0.6605, 0.5391], ["O", "4e", 0.329, 0.1593, 0.5336], ["O", "4e", 0.4566, 0.0579, 0.2489]], "relaxed_in": "r²SCAN", "starting_structure": "a measured one from the Crystallography Open Database"}, "ground_state": {"method": "r²SCAN", "program": "dft", "energy_above_hull_meV_per_atom": 0, "band_gap_eV": 5.58, "magnetic_order": "none"}, "notes_on_the_results": {"notes": ["Spin–orbit coupling doesn't change the gap in r²SCAN on this structure, and so is taken not to change HSE06's."], "on_the_method": {"known_error": "In our tests on 19 crystals other than halides to which it gave over 6 eV, HSE06 missed the measured gap, mostly an edge of absorption, by 0.65 eV on average, and was usually too narrow."}}, "run_times": {"this_property": ["HSE06 single point with band energies (32 atoms, 18 k-points, bands at 7 k-points): 34 s on 16 vCPUs (AMD EPYC).", "r²SCAN+SOC single point with band energies (32 atoms, 36 k-points, with a search for the band edges over many further k-points): 25 s on 16 vCPUs (AMD EPYC).", "Together these used 16 vCPU-minutes.", "Of these, the runs added for a study of the band edges with spin–orbit coupling (methods run: r²SCAN+SOC) used 6.7 vCPU-minutes.", "A calculation may also rest on runs that weren't added for it."]}}